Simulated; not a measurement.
{"formula": "Ti3TeSe6", "space_group": "P-3m1", "property": "Bader charges", "method": {"name": "r²SCAN+rVV10, with Bader's analysis of the density", "program": "our DFT code", "known_error": "In our tests on over 100 crystals, our DFT code's and VASP's mean charges of an element differed by 0.01 e in the median, and by about 0.3 e at most, in perchlorates, where our DFT code's match a calculation with all the electrons."}, "notes": ["A Bader charge is not an oxidation state: in a salt it's usually smaller, and in an alloy it also counts how the atoms share the space.", "Our own script averages the atoms' charges, and gives any maximum of the density on a bond between two like atoms of a non-metal or metalloid to those atoms.", "Electrons between the atoms, as in an electride, count as an atom's unless the density has a maximum there.", "The values leave out spin–orbit coupling."], "caution": "The crystal's structure or ground state is in some doubt; see the notes after the results.", "values": {"mean_charges_e": {"Ti": 1.69, "Te": 0.0, "Se": -0.85}, "mean_basin_volumes_Å3": {"Ti": 9.4, "Te": 39.5, "Se": 28.0}}, "structure": {"cell": {"a": 3.489, "c": 22.381}, "sites": [["Ti", "1a", 0, 0, 0], ["Ti", "2c", 0, 0, 0.2745], ["Te", "1b", 0, 0, 0.5], ["Se", "2d", "1/3", "2/3", 0.069], ["Se", "2d", "1/3", "2/3", 0.3436], ["Se", "2d", "1/3", "2/3", 0.7946]], "relaxed_in": "r²SCAN+rVV10", "starting_structure": "a calculated one from the Open Quantum Materials Database"}, "ground_state": {"method": "r²SCAN+rVV10", "program": "our DFT code", "energy_above_hull_meV_per_atom": 88, "magnetic_order": "ferromagnetic", "kind_of_order_is_decided_in_this_method": false}, "notes_on_the_results": {"notes": ["The remaining notes are on the crystal's structure and ground state.", "The magnetic order is undecided, since the lowest states are too close to rank with confidence. DFT often gives a metal weak moments that the real one lacks, so this one's may not be real."]}, "run_times": {"this_property": ["Our DFT code, r²SCAN+rVV10 single point with Bader charges (10 atoms, 450 k-points, spin-polarised): 59 s on 16 vCPUs (AMD EPYC)."]}}